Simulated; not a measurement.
{"formula": "Sr3Rh4Sb4", "space_group": "I-43m", "property": "optical response and colour of a metal", "method": {"name": "r²SCAN", "program": "dft", "known_error": "In our tests on 21 metals, its reflectance near 633 nm missed the measured one by 4 percentage points in the median, but by 19 to 28 in copper, TiN and AuAl₂, and in an earlier test by 38 in VN."}, "notes": ["The spectrum is that of independent particles, without local fields or spin–orbit coupling. The free electrons' damping isn't calculated, but taken as 0.1 eV. The transitions between bands are smeared by 0.1 eV, and their lifetimes, which would smooth peaks and dips, are left out.", "A reflectance is a flat surface's at normal incidence, and the colour is that of its mirror reflection in daylight. They and ε are means over polarisations. The film is free-standing and has that mean ε, and the sunlight is AM1.5G. The sphere is far smaller than the wavelength, and a value for a range is a mean over photon energy.", "These are the figures of the magnetic order that is given, and can change much with that order. The plasma energy and colour can be far off if the moments are false.", "The lowest plasmon is taken as the first energy at which ε₁ rises through zero with an ε₂ under 2, or under 5 if that zero is sharp. The strongest peak of energy loss can lie far higher. Over 8 eV ε₁ often grazes zero, so the plasmon can be many eV wide, and another zero could have counted. Its energy hasn't been tested against measurement.", "The remaining notes are on the crystal's structure and ground state.", "The magnetic orders were compared without spin–orbit coupling, which is strong on Rh, and can change which is lowest."], "caution": "The crystal's structure or ground state is in some doubt; see the notes after the results.", "values": {"unscreened_plasma_energy_of_free_electrons_eV": 2.01, "lowest_plasmon_eV": 12.91, "interband_onset_eV": null, "reflectance_percent": {"450 nm": 43, "550 nm": 45, "633 nm": 42, "650 nm": 43}, "permittivity_at_633_nm": {"ε1": 2.7, "ε2": 12}, "interband_ε2": {"0.5 eV": 36, "0.75 eV": 38, "1 eV": 28, "1.25 eV": 25, "1.5 eV": 20, "2 eV": 13, "3 eV": 10, "5 eV": 6.6}, "colour_CIELAB": {"L*": 72, "a*": -1, "b*": 2, "C*": 2}, "sunlight_absorbed_by_an_opaque_piece_percent": 50, "daylight_through_a_10_nm_film_percent": 33, "absorption_of_a_small_sphere_in_water_um2_per_um3": {"400 to 700 nm": 19, "700 to 1350 nm": 6.5}, "mean_interband_ε2_from_800_to_2500_nm": 30}, "structure": {"cell": {"a": 8.12}, "sites": [["Sr", "6b", 0, 0.5, 0.5], ["Rh", "8c", 0.133, 0.133, 0.133], ["Sb", "8c", 0.3138, 0.3138, 0.3138]], "relaxed_in": "r²SCAN", "starting_structure": "a calculated one from the Alexandria database"}, "ground_state": {"method": "r²SCAN", "program": "dft", "energy_above_hull_meV_per_atom": 45, "magnetic_order": "ferromagnetic", "kind_of_order_is_decided_in_this_method": false}, "notes_on_the_results": {"notes": ["The mean ε₁ first rises through zero at 0.28 eV, but with an ε₂ of 45 that is too damped to count as a plasmon. The lowest zero that is sharp, or has little loss, is the plasmon at 12.91 eV.", "Up to 8 eV, the mean ε₂ of the transitions between bands has local peaks of 42 at 0.6 eV and 5.5 at 7.2 eV. It is already over 1 at 0.3 eV, the lowest energy that is looked at, so no onset is given. A clear window, in which it stays under 1 just above the plasmon, is looked for only where the plasmon lies under 5 eV.", "The absorption of a small sphere of it in water has no strong, clear peak between 0.5 and 5 eV, but rises to 59 μm² per μm³ by 5 eV. The sphere's plasmon needs ε₁ near −3.5 and a small ε₂.", "The remaining notes are on the crystal's structure and ground state.", "Another structure of this formula, one from Alexandria in space group Immm, lies 19 meV per atom below the crystal.", "The magnetic order is undecided, since the lowest states are too close to rank with confidence. DFT often gives a metal weak moments that the real one lacks, so this one's may not be real."]}, "run_times": {"this_property": ["r²SCAN single point with independent-particle optics (11 atoms, 7×7×7 k-mesh, 191 bands, k·p interpolation between the k-points, spin-polarised): 4.0 min on 4 vCPUs (Intel Xeon)."]}}